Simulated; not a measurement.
{"formula": "C19H14F3N3", "space_group": "P-1", "property": "electric field gradients and quadrupole couplings", "method": {"name": "r²SCAN+rVV10", "program": "dft", "known_error": "In our tests on 74 crystals, 83 quadrupole couplings of various elements lay typically 10% from the measured ones, and within 25% four times in five, though small ones can be far off."}, "notes": ["The gradients are for atoms at rest. Vzz is the tensor's principal value of largest size. A coupling is the size of eQVzz/h, for the isotope's tabulated quadrupole moment Q (Stone, IAEA, INDC(NDS)-0833, 2021). A site's number counts its element's sites in the structure's order.", "Our tests had no ²H, and no ¹⁴N in a molecule. Where water or a CH₃, NH₃ or NH₄ group turns, a measured coupling is an average, and can be far smaller.", "The remaining notes are on the crystal's structure and ground state.", "In a crystal of molecules, the gap in r²SCAN+rVV10 was typically 35 to 45% narrower than by G₀W₀ in our tests."], "caution": "Some of these results are doubtful; see the notes after them.", "values": {"sites": {"C1": {"Vzz_1e21_V_per_m2": 2.35, "asymmetry": 0.11}, "C2": {"Vzz_1e21_V_per_m2": 2.13, "asymmetry": 0.29}, "C3": {"Vzz_1e21_V_per_m2": 3.04, "asymmetry": 0.43}, "C4": {"Vzz_1e21_V_per_m2": 3.57, "asymmetry": 0.2}, "C5": {"Vzz_1e21_V_per_m2": 2.36, "asymmetry": 0.44}, "C6": {"Vzz_1e21_V_per_m2": -2.48, "asymmetry": 0.37}, "C7": {"Vzz_1e21_V_per_m2": -1.96, "asymmetry": 0.08}, "C8": {"Vzz_1e21_V_per_m2": 0.59, "asymmetry": 0.65}, "C9": {"Vzz_1e21_V_per_m2": 1.71, "asymmetry": 0.83}, "C10": {"Vzz_1e21_V_per_m2": 0.87, "asymmetry": 0.4}, "C11": {"Vzz_1e21_V_per_m2": 2.6, "asymmetry": 0.26}, "C12": {"Vzz_1e21_V_per_m2": -4.14, "asymmetry": 0.08}, "C13": {"Vzz_1e21_V_per_m2": 2.96, "asymmetry": 0.31}, "C14": {"Vzz_1e21_V_per_m2": -2.22, "asymmetry": 0.93}, "C15": {"Vzz_1e21_V_per_m2": -1.74, "asymmetry": 0.89}, "C16": {"Vzz_1e21_V_per_m2": 2.68, "asymmetry": 0.22}, "C17": {"Vzz_1e21_V_per_m2": 2.67, "asymmetry": 0.24}, "C18": {"Vzz_1e21_V_per_m2": 2.96, "asymmetry": 0.14}, "C19": {"Vzz_1e21_V_per_m2": 2.43, "asymmetry": 0.46}, "H1": {"Vzz_1e21_V_per_m2": 2.89, "asymmetry": 0.08, "isotope": "2H", "quadrupole_coupling_size_MHz": 0.2, "highest_NQR_line_MHz": 0.154}, "H2": {"Vzz_1e21_V_per_m2": 2.81, "asymmetry": 0.03, "isotope": "2H", "quadrupole_coupling_size_MHz": 0.194, "highest_NQR_line_MHz": 0.147}, "H3": {"Vzz_1e21_V_per_m2": 2.64, "asymmetry": 0.06, "isotope": "2H", "quadrupole_coupling_size_MHz": 0.182, "highest_NQR_line_MHz": 0.14}, "H4": {"Vzz_1e21_V_per_m2": 2.8, "asymmetry": 0.02, "isotope": "2H", "quadrupole_coupling_size_MHz": 0.193, "highest_NQR_line_MHz": 0.146}, "H5": {"Vzz_1e21_V_per_m2": 2.88, "asymmetry": 0.07, "isotope": "2H", "quadrupole_coupling_size_MHz": 0.199, "highest_NQR_line_MHz": 0.153}, "H6": {"Vzz_1e21_V_per_m2": 2.74, "asymmetry": 0.02, "isotope": "2H", "quadrupole_coupling_size_MHz": 0.189, "highest_NQR_line_MHz": 0.143}, "H7": {"Vzz_1e21_V_per_m2": 2.89, "asymmetry": 0.08, "isotope": "2H", "quadrupole_coupling_size_MHz": 0.2, "highest_NQR_line_MHz": 0.154}, "H8": {"Vzz_1e21_V_per_m2": 2.78, "asymmetry": 0.03, "isotope": "2H", "quadrupole_coupling_size_MHz": 0.192, "highest_NQR_line_MHz": 0.146}, "H9": {"Vzz_1e21_V_per_m2": 2.8, "asymmetry": 0.05, "isotope": "2H", "quadrupole_coupling_size_MHz": 0.194, "highest_NQR_line_MHz": 0.148}, "H10": {"Vzz_1e21_V_per_m2": 2.78, "asymmetry": 0.03, "isotope": "2H", "quadrupole_coupling_size_MHz": 0.192, "highest_NQR_line_MHz": 0.146}, "H11": {"Vzz_1e21_V_per_m2": 2.88, "asymmetry": 0.08, "isotope": "2H", "quadrupole_coupling_size_MHz": 0.199, "highest_NQR_line_MHz": 0.153}, "H12": {"Vzz_1e21_V_per_m2": 2.89, "asymmetry": 0.05, "isotope": "2H", "quadrupole_coupling_size_MHz": 0.2, "highest_NQR_line_MHz": 0.152}, "H13": {"Vzz_1e21_V_per_m2": 2.88, "asymmetry": 0.07, "isotope": "2H", "quadrupole_coupling_size_MHz": 0.199, "highest_NQR_line_MHz": 0.153}, "H14": {"Vzz_1e21_V_per_m2": 3.0, "asymmetry": 0.09, "isotope": "2H", "quadrupole_coupling_size_MHz": 0.207, "highest_NQR_line_MHz": 0.16}, "N1": {"Vzz_1e21_V_per_m2": -3.82, "asymmetry": 0.3, "Vzz_axis": "at 90° to its shortest bond (to C)", "isotope": "14N", "quadrupole_coupling_size_MHz": 1.89, "highest_NQR_line_MHz": 1.56}, "N2": {"Vzz_1e21_V_per_m2": -7.56, "asymmetry": 0.19, "Vzz_axis": "at 52° to its shortest bond (to C)", "isotope": "14N", "quadrupole_coupling_size_MHz": 3.74, "highest_NQR_line_MHz": 2.98}, "N3": {"Vzz_1e21_V_per_m2": -9.2, "asymmetry": 0.1, "Vzz_axis": "at 57° to its shortest bond (to C)", "isotope": "14N", "quadrupole_coupling_size_MHz": 4.55, "highest_NQR_line_MHz": 3.53}, "F1": {"Vzz_1e21_V_per_m2": 27.2, "asymmetry": 0.04}, "F2": {"Vzz_1e21_V_per_m2": 27.7, "asymmetry": 0.04}, "F3": {"Vzz_1e21_V_per_m2": 26.8, "asymmetry": 0.02}}}, "structure": {"cell": {"a": 8.72, "b": 10.372, "c": 9.949, "alpha": 66.61, "beta": 63.42, "gamma": 71.37}, "sites": [["C", "2i", -0.0087, 0.2657, 0.0413], ["C", "2i", 0.029, 0.8008, 0.1546], ["C", "2i", 0.0343, 0.8809, 0.3512], ["C", "2i", 0.1012, 0.7197, 0.0481], ["C", "2i", 0.1098, 0.7975, 0.2535], ["C", "2i", 0.1261, 0.0277, 0.6452], ["C", "2i", 0.1325, 0.1079, 0.8415], ["C", "2i", 0.1244, 0.566, 0.6506], ["C", "2i", 0.1495, 0.1721, 0.0246], ["C", "2i", 0.2712, 0.6196, 0.0324], ["C", "2i", 0.2509, 0.4203, 0.4622], ["C", "2i", 0.2562, 0.1614, 0.1146], ["C", "2i", 0.255, 0.4507, 0.585], ["C", "2i", 0.3553, 0.9273, 0.7169], ["C", "2i", 0.3622, 0.8732, 0.6073], ["C", "2i", 0.3736, 0.3149, 0.3993], ["C", "2i", 0.3857, 0.3708, 0.6446], ["C", "2i", 0.4923, 0.7354, 0.4162], ["C", "2i", 0.4951, 0.7643, 0.5411], ["H", "2i", 0.0606, 0.6756, 0.8744], ["H", "2i", 0.0314, 0.6183, 0.5918], ["H", "2i", 0.0942, 0.8829, 0.4253], ["H", "2i", 0.0519, 0.5229, 0.7765], ["H", "2i", 0.1502, 0.4816, 0.4146], ["H", "2i", 0.1882, 0.6485, 0.6361], ["H", "2i", 0.2341, 0.7286, 0.2486], ["H", "2i", 0.2599, 0.5289, 0.1394], ["H", "2i", 0.3141, 0.5785, 0.9336], ["H", "2i", 0.3724, 0.672, 0.014], ["H", "2i", 0.3674, 0.294, 0.3035], ["H", "2i", 0.3931, 0.7984, 0.3674], ["H", "2i", 0.3916, 0.3925, 0.7402], ["H", "2i", 0.4418, 0.9099, 0.7751], ["N", "2i", 0.2049, 0.0252, 0.741], ["N", "2i", 0.2203, 0.9359, 0.5639], ["N", "2i", 0.2205, 0.0933, 0.9279], ["F", "2i", 0.1557, 0.1873, 0.2532], ["F", "2i", 0.3591, 0.0356, 0.1417], ["F", "2i", 0.3624, 0.2617, 0.0319]], "relaxed_in": "r²SCAN+rVV10", "starting_structure": "a measured one from the Crystallography Open Database"}, "ground_state": {"method": "r²SCAN+rVV10", "program": "dft", "energy_above_hull_meV_per_atom": 262, "magnetic_order": "none"}, "notes_on_the_results": {"notes": ["By Löwdin's projections, N1's p orbital along the axis of Vzz holds 1.43 electrons, and the two across it 1.20 each on average; N2's p orbital along the axis of Vzz holds 1.57 electrons, and the two across it 1.18 each on average; N3's p orbital along the axis of Vzz holds 1.60 electrons, and the two across it 1.15 each on average. These counts move charge from anions to cations, so they compare only between sites with like neighbours, and to about 0.03 electron. In our tests such counts followed large changes of a gradient, but not always those of about 10%.", "Where the asymmetry is near 1, Vzz's sign and axis say little.", "The remaining notes are on the crystal's structure and ground state.", "Its volume ends 9% smaller than in the measured structure from which it began. The calculation leaves out thermal and zero-point expansion."]}, "run_times": {"this_property": ["r²SCAN+rVV10 single point with electric field gradients (78 atoms, 72 k-points): 61 s on 16 vCPUs (Intel Xeon).", "r²SCAN+rVV10 single point (78 atoms, 72 k-points): 1.9 min on 16 vCPUs (Intel Xeon).", "Together these used 46 vCPU-minutes."]}}